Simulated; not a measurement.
{"formula": "BaSrMnCu2As2O2", "space_group": "I4mm", "property": "lattice thermal conductivity", "of": {"temperature_K": 300}, "method": {"name": "harmonic phonons by finite displacements in r²SCAN", "program": "Our DFT code for the forces and phonopy 4.13 for the interpolation, with our own scripts for the force constants and sums", "known_error": "In our tests of r²SCAN, 11 of 136 crystals with a measured structure had an imaginary mode, and in 7 crystals whose lowest mode was at 20i to 73i cm⁻¹, VASP's lay within 9 cm⁻¹ of it."}, "notes": ["The electrons are smeared by 0.15 eV, which weakens any anomaly that comes from the Fermi surface.", "The k-points can move a metal's low modes far: in our tests a denser mesh raised one by half in one metal, and made a large imaginary one real in another.", "Wavevectors q are in the reciprocal axes of the conventional cell.", "The remaining notes are on the crystal's structure and ground state.", "r²SCAN can give a metal moments that are too large, or that the real one lacks, and can choose the wrong order."], "caution": "Some of these results are doubtful; see the notes after them.", "values": {"conductivity_W_per_m_K": null}, "structure": {"cell": {"a": 4.087, "c": 18.582}, "sites": [["Ba", "2a", 0, 0, 0], ["Sr", "2a", 0, 0, 0.1901], ["Mn", "2a", 0, 0, 0.6081], ["Cu", "4b", 0, 0.5, 0.338], ["As", "2a", 0, 0, 0.4098], ["As", "2a", 0, 0, 0.7648], ["O", "4b", 0, 0.5, 0.1028]], "relaxed_in": "r²SCAN", "starting_structure": "a calculated one from the Open Quantum Materials Database"}, "ground_state": {"method": "r²SCAN", "program": "our DFT code", "energy_above_hull_meV_per_atom": 15, "magnetic_order": "ferromagnetic"}, "notes_on_the_results": {"notes": ["No conductivity was calculated, since the Boltzmann equation needs every phonon to be real.", "The imaginary modes weren't calculated again with more k-points, although too few can make one where the bands are steep.", "There are imaginary modes at 1 of the 4 wavevectors that were calculated. The lowest calculated mode is 174i cm⁻¹ at q = (1/2, 1/2, 0). It has 92% of its kinetic energy on O, and moves the atoms mostly perpendicular to c. O moves furthest. So in r²SCAN the crystal would distort at 0 K, but that functional can invent such a mode in a magnetic metal. In our test it gave a stable ferromagnet (hcp Co) a mode of about 250i cm⁻¹ in two codes, where PBEsol has a real one at 266 cm⁻¹."]}, "run_times": {"this_property": ["Our DFT code, r²SCAN single point (9 atoms, 512 k-points, spin-polarised): 81 s on 4 vCPUs (Intel Xeon).", "Our DFT code, r²SCAN single point, 48 runs (spin-polarised): from 26 s (9 atoms, 512 k-points) to 4.0 min (18 atoms, 256 k-points) on 16 vCPUs, summing to 83 min.", "phonopy, phonon spectrum and thermal properties from given force constants (9 atoms): 2 s on 4 vCPUs (AMD EPYC).", "phonopy, phonon density of states from given force constants (9 atoms): 1 s on 4 vCPUs (AMD EPYC).", "Together these used 22 vCPU-hours."]}}